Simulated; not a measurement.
{"formula": "La4Ni3FeO12", "space_group": "P-1", "property": "relaxed structure and formation energy", "method": {"name": "r²SCAN+U (U = 2.4 eV on Ni and 2.5 eV on Fe)", "program": "dft", "known_error": "On oxides and halides with a U in our tests, it missed measured formation enthalpies by 0.03 eV per atom and volumes by 1% on average. Its competing phases and elements may have used any of our builds. Put on one zero, their energies agreed within 0.13 meV per atom in nine of ten, but about one magnetic run in fifty ended in another state."}, "notes": ["A learned potential took the relaxation's first steps, and DFT finished it. No distortion of lower symmetry was looked for, except any that an order of spins or orbitals brings, so the crystal may be unstable against one.", "The hull is built from a list of measured and predicted phases of these elements, in the same method. Most of those were relaxed by a learned potential and then loosely by DFT, which in a few left the potential's cell as it was.", "The energies of the metals with a U, and of O₂, F₂ and Cl₂, each have a shift that is fitted to measured formation enthalpies.", "The states at the Fermi level are averaged over about 0.1 eV.", "A label such as La1 counts that element's sites, in the structure's order.", "The formation energy is relative to double hcp La, Ni's fitted energy, Fe's fitted energy and O₂'s fitted energy.", "The relaxed crystal is itself among the listed phases, one from the Materials Project.", "r²SCAN+U can choose the wrong magnetic order, or give one to a crystal that really has none."], "caution": "Some of these results are doubtful; see the notes after them.", "values": {"formation_energy_eV_per_atom": -2.569, "energy_above_hull_meV_per_atom": 2, "band_gap_eV": 0.0, "states_at_fermi_level_per_eV_per_atom": 0.12, "unenhanced_sommerfeld_coefficient_mJ_per_K2_per_mol_of_atoms": 0.28, "density_g_per_cm3": 7.03, "volume_Å3_per_atom": 11.57, "magnetic_order": "ferromagnetic", "kind_of_order_is_decided_in_this_method": true, "net_moment_μB_per_formula_unit": 8.0, "dimensions_of_bonding": 3, "is_polar": false, "nearest_neighbours_Å": {"Fe–O": 1.94, "Ni–O": 1.94, "La–O": 2.42}, "neighbours": {"La1 and La2": "12 O at 2.42 to 3.09 Å [distorted LaO₁₂ cuboctahedron]", "Ni1 and Ni3": "6 O at 1.94 to 1.97 Å [NiO₆ octahedron]", "Ni2": "6 O at 1.98 Å [NiO₆ octahedron]", "Fe": "6 O (4 at 1.94 and 2 at 1.95 Å) [FeO₆ octahedron]", "O1": "2 Ni at 1.94 and 1.98 Å (161° apart) and 4 La at 2.43 to 3.07 Å", "O2 and O6": "1 Fe at 1.94 to 1.95 Å, 1 Ni at 1.96 to 1.98 Å (Fe–O–Ni 161 to 163°) and 3 La at 2.46 to 2.78 Å", "O3 and O4": "2 Ni at 1.95 to 1.97 Å (162° apart) and 4 La (3 at 2.42 to 2.71 and 1 at 3.04 Å)", "O5": "1 Fe at 1.94 Å, 1 Ni at 1.98 Å (Fe–O–Ni 161°) and 3 La (1 at 2.46, 1 at 2.76 and 1 at 2.77 Å)"}, "shortest_distances_of_other_pairs_Å": {"La–Ni": 3.27, "La–Fe": 3.33, "La–La": 3.8, "Ni–Ni": 3.87, "Ni–Fe": 3.87}, "lowest_mixture_of_other_formulas": [{"formula": "LaNiO3", "space_group": "R-3c", "share_of_atoms": 0.75, "formation_energy_eV_per_atom": -2.478, "structure_is_from": "the Materials Project"}, {"formula": "LaFeO3", "space_group": "Pnma", "share_of_atoms": 0.25, "formation_energy_eV_per_atom": -2.848, "structure_is_from": "the Materials Project"}], "energy_above_that_mixture_meV_per_atom": 2}, "structure": {"cell": {"a": 5.428, "b": 5.506, "c": 7.743, "alpha": 90, "beta": 88.83, "gamma": 90}, "sites": [["La", "2i", 0.002, 0.4994, 0.2453], ["La", "2i", 0.4982, 1, 0.7546], ["Ni", "1a", 0, 0, 0], ["Ni", "1b", 0, 0, 0.5], ["Ni", "1e", 0.5, 0.5, 0], ["Fe", "1h", 0.5, 0.5, 0.5], ["O", "2i", 0.0005, 0.9423, 0.7527], ["O", "2i", 0.2223, 0.717, 0.4733], ["O", "2i", 0.2211, 0.2767, 0.9717], ["O", "2i", 0.2776, 0.7795, 0.0277], ["O", "2i", 0.282, 0.223, 0.5278], ["O", "2i", 0.4988, 0.554, 0.7493]], "relaxed_in": "r²SCAN+U (U = 2.4 eV on Ni and 2.5 eV on Fe)", "before_relaxation": {"source": "a calculated one from the Materials Project", "space_group": "P-1", "cell": {"a": 5.462, "b": 5.556, "c": 7.796, "alpha": 89.87, "beta": 88.51, "gamma": 89.98}, "sites": [["La", "2i", 0.0021, 0.5016, 0.2457], ["La", "2i", 0.4975, 0.9987, 0.7539], ["Ni", "1a", 0, 0, 0], ["Ni", "1b", 0, 0, 0.5], ["Ni", "1e", 0.5, 0.5, 0], ["Fe", "1h", 0.5, 0.5, 0.5], ["O", "2i", 0.0015, 0.931, 0.7526], ["O", "2i", 0.2166, 0.7124, 0.4692], ["O", "2i", 0.2178, 0.2757, 0.9654], ["O", "2i", 0.278, 0.7843, 0.0332], ["O", "2i", 0.2866, 0.2165, 0.5317], ["O", "2i", 0.4974, 0.5613, 0.7486]]}}, "notes_on_the_results": {"notes": ["Through its 12 O, each La shares faces with 6 La, 6 Ni and 2 Fe, and corners with 12 La. Through its 6 O, Ni1 shares faces with 8 La, and corners with 6 Ni (Ni–O–Ni 161 to 162°). Through its 6 O, Ni2 shares faces with 8 La, and corners with 2 Ni (Ni–O–Ni 161°) and 4 Fe. Through its 6 O, Ni3 shares faces with 8 La, and corners with 4 Ni (Ni–O–Ni 162°) and 2 Fe. Through its 6 O, Fe shares faces with 8 La, and corners with 6 Ni.", "Occupations of the d shells' natural orbitals, out of 1 for each spin, with U = 2.5 eV on Fe and 2.4 eV on Ni: Ni1, majority 1.00 × 3, 0.85, 0.83 and minority 0.99 × 3, 0.25, 0.24; Ni2, majority 1.00 × 3, 0.90 × 2 and minority 0.99 × 3, 0.20 × 2; Ni3, majority 1.00 × 3, 0.89 × 2 and minority 0.99 × 3, 0.22, 0.21; Fe, majority 1.00 × 3, 0.92, 0.91 and minority 0.29, 0.28, 0.14, 0.13 × 2.", "The electrons with a U may settle in several states, and this is the lowest that a search found in this cell.", "The crystal comes out as a metal with its U, which suits insulators: a U favours moments, and an order of charges or orbitals that would open a gap can be missed."]}, "run_times": {"relaxation_and_ground_state": ["The learned potential PET-OMat, first guess at the structure, which DFT may not use (20 atoms): 9 s on 4 vCPUs (AMD EPYC).", "r²SCAN+U single point, 54 runs: from 10 s (20 atoms, 36 k-points, spin-polarised) to 3.6 min (40 atoms, 196 k-points, spin-polarised) on 16 vCPUs (AMD EPYC), summing to 38 min.", "r²SCAN+U single point, 5 runs (20 atoms, 24 k-points, spin-polarised, light settings): 19 to 40 s each on 4 vCPUs, summing to 2.0 min.", "r²SCAN+U search for the lowest filling of the orbitals, 3 runs (20 atoms, 12 k-points, spin-polarised, light settings): 21 s to 1.9 min each on 4 vCPUs, summing to 3.7 min.", "r²SCAN+U search for the lowest filling of the orbitals (40 atoms, 9 k-points, spin-polarised, light settings): 3.6 min on 16 vCPUs (AMD EPYC).", "r²SCAN+U relaxation, 6 runs (spin-polarised): from 65 s (20 atoms, 168 k-points, 7 steps) to 7.9 min (40 atoms, 100 k-points, 9 steps) on 16 vCPUs (AMD EPYC), summing to 25 min.", "r²SCAN+U single point, 8 runs (spin-polarised, light settings): from 70 s (20 atoms, 108 k-points) to 11 min (40 atoms, 54 k-points) on 16 vCPUs (AMD EPYC), summing to 47 min.", "r²SCAN+U single point (20 atoms, 24 k-points, spin-polarised, light settings): 16 s on 4 vCPUs (AMD EPYC).", "r²SCAN+U single point with band energies, 2 runs (20 atoms, 392 k-points, spin-polarised): 58 s (bands at 21 k-points) and 92 s (bands at 466 k-points) on 16 vCPUs (AMD EPYC).", "Together these used 31 vCPU-hours."]}}